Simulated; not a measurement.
{"formula": "La2Rh6B", "space_group": "Fm-3m", "property": "surface energy and work function", "of": {"face": "(1 1 0)", "terminations": ["4 Rh, with La2Rh2B at 1.48 Å beneath it as cut", "La2Rh2B, with 4 Rh at 1.48 Å beneath it as cut"]}, "method": {"name": "r²SCAN on a slab", "program": "dft", "known_error": "In our r²SCAN tests, work functions were 0.2 eV too low on average and up to 0.7 (37 faces of 16 crystals), and five elements' mean surface energies within 21% of measurement; compounds' are untested."}, "notes": ["The surface stress is rough: in our test on one face of a metal, it went from 0.8 to 1.9 N/m with the mesh and the thickness.", "The slab's two sides differ, so its energy and stress are their means, and any pair of numbers is in the order of the terminations.", "The slab is bare and stoichiometric. A learned potential (PET-OMat) chose its cut and starting positions, from which r²SCAN relaxed it, with its middle held. A reconstruction may have been missed, and no other thickness was tried."], "values": {"mean_surface_energy_J_per_m2": 1.81, "work_function_eV": [4.08, 2.98], "mean_tensile_surface_stress_averaged_over_directions_N_per_m": 1.2, "outer_atoms_move_out_from_slab_middle_A": [{"Rh": -0.23}, {"La": 0.01, "Rh": -0.16, "B": -0.16}]}, "structure": {"cell": {"a": 8.351}, "sites": [["La", "8c", 0.25, 0.25, 0.25], ["Rh", "24e", 0.2559, 0, 0], ["B", "4a", 0, 0, 0]], "relaxed_in": "r²SCAN", "starting_structure": "a calculated one from the Alexandria database", "slab": {"atoms": 36, "thickness_A": 11.8, "surface_cell": {"a": 5.91, "b": 8.35, "gamma": 90.0}}}, "ground_state": {"method": "r²SCAN", "program": "dft", "energy_above_hull_meV_per_atom": 34, "magnetic_order": "none"}, "notes_on_the_results": {"notes": ["The cut breaks 24.3 La–Rh (2.95 Å), 24.3 Rh–Rh (2.88 to 3.02 Å) and 4.1 Rh–B (2.14 Å) bonds per nm², for the two new faces together.", "Another cut of this face gives 1.63 J/m².", "Another cut of this face gives 1.71 J/m²."]}, "run_times": {"this_property": ["The learned potential PET-OMat, first guess at the structure, which DFT may not use (9 atoms): 10 s on 4 vCPUs (AMD EPYC).", "The learned potential PET-OMat, screening and relaxations of candidate slabs, 3 runs (at most 112 atoms): from 21 s (1 face) to 92 s (7 faces) on 16 vCPUs, summing to 2.3 min.", "r²SCAN relaxation in a fixed cell (27 atoms, 49 k-points, cell with vacuum, 4 steps): 51 s on 4 vCPUs (Intel Xeon 6975P-C).", "r²SCAN relaxation in a fixed cell, 5 runs (cell with vacuum): from 33 s (27 atoms, 49 k-points, 5 steps) to 83 s (36 atoms, 35 k-points, 5 steps) on 16 vCPUs (Intel Xeon), summing to 4.3 min.", "r²SCAN single point, 4 runs: from 39 s (27 atoms, 100 k-points, cell with vacuum) to 3.0 min (9 atoms, 1,540 k-points) on 4 vCPUs, summing to 6.0 min.", "r²SCAN single point, 5 runs (cell with vacuum): from 54 s (36 atoms, 70 k-points) to 99 s (27 atoms, 100 k-points) on 16 vCPUs (Intel Xeon), summing to 6.3 min.", "Together these used 3.9 vCPU-hours.", "These runs were for 6 cuts of its faces together."]}}